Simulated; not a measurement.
{"formula": "CrNi2", "space_group": "Cmcm", "property": "orbital make-up of the electronic states", "method": {"name": "r²SCAN, with Löwdin's projections of the states", "program": "our DFT code", "known_error": "In our tests on 61 crystals, our DFT code and VASP agreed within 0.05 eV on a centre and 1 point on a share nine times in ten, but another choice of orbitals often changes a share by 10 to 60% of itself, and typically moves a centre by 0.1 eV, or by 0.3 for an early metal's d and 0.7 for a metal's p."}, "notes": ["Our DFT code projects the states on free atoms' orbitals, made orthogonal by Löwdin's method, and our own script averages over energy, so counts and shares are approximate.", "A shell's centre is the mean energy of the middle 80% of its filled states, over all its element's atoms, and its marks are the means around their 10% and 90% points. Its count includes its share of the bonds, so a formally empty shell has one too.", "Energies are from the Fermi level, and states are counted down to −12 eV, or −17 for Cr 3d. A shell may have gaps between its marks, so its centre is a mean and needn't be a level. Weight in a distant band can pull a mark far out, and the centre too.", "Densities of states are of both spins, and are converged to about 5%, except beside narrow peaks and in dips. Those at the Fermi level are averaged over about 0.1 eV, so beside a steep edge they take in its tail.", "The rest of the states lies in shells that aren't named, such as most elements' outer s, or in no orbital, as between the atoms. Most metals' empty p shells aren't projected on, so their neighbours' counts and shares take in part of that weight.", "The remaining notes are on the crystal's structure and ground state.", "r²SCAN puts the magnetic metals Cr, Fe and Co too low in energy beside many of their compounds, so one that has been made can seem unstable, most of all where that element is among its competing phases.", "r²SCAN can give a metal moments that are too large, or that the real one lacks, and can choose the wrong order."], "caution": "The crystal's structure or ground state is in some doubt; see the notes after the results.", "values": {"filled_shells": {"Cr 3d": {"electrons_per_atom": 5.1, "centre_eV": -2.42, "lower_mark_eV": -4.5, "upper_mark_eV": -0.6}, "Ni 3d": {"electrons_per_atom": 8.8, "centre_eV": -2.18, "lower_mark_eV": -4.0, "upper_mark_eV": -0.7}}, "states_at_the_fermi_level_per_eV_per_atom": 1.16, "mean_states_per_eV_per_atom_in_ranges_from_the_fermi_level": {"−1.5 to 0 eV": 1.66, "−0.3 to 0 eV": 1.08, "0 to 0.3 eV": 1.09, "0 to 1.5 eV": 0.72}, "shares_at_the_fermi_level_percent": {"Ni 3d": 60, "Cr 3d": 34, "the rest": 6}, "states_at_the_fermi_level_per_eV_per_atom_of_its_element": {"Cr 3d": 1.19, "Ni 3d": 1.04}}, "structure": {"cell": {"a": 2.491, "b": 13.167, "c": 4.059}, "sites": [["Cr", "4c", 0, 0.1138, 0.25], ["Ni", "4c", 0, 0.4477, 0.25], ["Ni", "4c", 0, 0.78, 0.25]], "relaxed_in": "r²SCAN", "starting_structure": "a calculated one from the Alexandria database"}, "ground_state": {"method": "r²SCAN", "program": "our DFT code", "energy_above_hull_meV_per_atom": 38, "magnetic_order": "antiferromagnetic"}, "notes_on_the_results": {"notes": ["Within 1.5 eV of the Fermi level the density of states, per eV and atom and averaged over about 0.1 eV, is highest (2.21) at −1.20 eV. Within 1.5 eV of the Fermi level it is lowest (0.48) at +0.95 eV.", "The remaining notes are on the crystal's structure and ground state.", "Another structure of this formula, one from the Materials Project in space group Immm, lies 26 meV per atom below the crystal.", "In its magnetic order, a distortion shifts atoms by up to 0.01 Å, which is averaged out in the structure that is given."]}, "run_times": {"this_property": ["Our DFT code, r²SCAN single point with density of states (12 atoms, 378 k-points, 2,240-point k-mesh for the density of states, spin-polarised): 77 s on 16 vCPUs (AMD EPYC)."]}}